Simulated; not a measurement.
{"formula": "LiBaGaF6", "space_group": "P312", "property": "orbital make-up of the electronic states", "method": {"name": "r²SCAN, with Löwdin's projections of the states", "program": "our DFT code", "known_error": "In our tests on 61 crystals, our DFT code and VASP agreed within 0.05 eV on a centre and 1 point on a share nine times in ten, but another choice of orbitals often changes a share by 10 to 60% of itself, and typically moves a centre by 0.1 eV, or by 0.3 for an early metal's d and 0.7 for a metal's p."}, "notes": ["Our DFT code projects the states on free atoms' orbitals, made orthogonal by Löwdin's method, and our own script averages over energy, so counts and shares are approximate.", "A shell's centre is the mean energy of the middle 80% of its filled states, over all its element's atoms, and its marks are the means around their 10% and 90% points. Its count includes its share of the bonds, so a formally empty shell has one too.", "What a shell has below the lowest energy that is counted, as in the 2s bands of N, O and F, is left out, so its count can be short.", "Energies are from the valence-band top, and states are counted down to −12 eV, or −17 for Ba 5p and Ga 4s. A shell may have gaps between its marks, so its centre is a mean and needn't be a level. Weight in a distant band can pull a mark far out, and the centre too.", "The shares of the highest filled and the lowest empty state are means over any states that are degenerate with them. Those within 0.3 eV can differ, since a flatter band nearby can outweigh that state.", "The empty d shell of Ba is projected on for the shares, and not for the counts.", "The d shell of Ba is wide enough to take in part of the neighbours' states, so its weight in the filled states can be too high.", "These states are calculated without spin–orbit coupling, which would split Ba 5p.", "The remaining notes are on the crystal's structure and ground state.", "The gap of a halide in r²SCAN is typically 25 to 35% too narrow, by our tests."], "caution": "Some of these results are doubtful; see the notes after them.", "structure": {"cell": {"a": 5.213, "c": 5.545}, "sites": [["Li", "1a", 0, 0, 0], ["Ba", "1d", "1/3", "2/3", 0.5], ["Ga", "1e", "2/3", "1/3", 0], ["F", "6l", 0.3516, 0.0578, 0.8028]], "relaxed_in": "r²SCAN", "starting_structure": "a calculated one from the Alexandria database"}, "values": {"filled_shells": {"Ba 5p": {"electrons_per_atom": 5.9, "centre_eV": -8.15, "lower_mark_eV": -8.2, "upper_mark_eV": -6.8}, "Ga 4s": {"electrons_per_atom": 0.4, "centre_eV": -4.29, "lower_mark_eV": -4.4, "upper_mark_eV": -4.2}, "Ga 4p": {"electrons_per_atom": 0.6, "centre_eV": -2.52, "lower_mark_eV": -2.8, "upper_mark_eV": -1.8}, "F 2p": {"electrons_per_atom": 5.7, "centre_eV": -1.09, "lower_mark_eV": -3.0, "upper_mark_eV": -0.2}}, "shares_within_0.3_eV_of_the_valence_band_top_percent": {"F 2p": 97, "the rest": 2}, "shares_within_0.3_eV_of_the_conduction_band_bottom_percent": {"Ga 4s": 17, "F 2p": 6, "Ba 5d": 2, "the rest": 74}, "shares_of_the_highest_filled_state_percent": {"F 2p": 97, "the rest": 3}, "shares_of_the_lowest_empty_state_percent": {"Ga 4s": 15, "F 2p": 5, "Ba 5d": 2, "the rest": 78}}, "ground_state": {"method": "r²SCAN", "program": "our DFT code", "energy_above_hull_meV_per_atom": 14, "magnetic_order": "none"}, "notes_on_the_results": {"notes": ["The highest energy at which Ba 5p holds most of the states is −8.03 eV, and the next band begins 3.60 eV above that.", "The rest of the states lies in shells that aren't named, such as most elements' outer s, or in no orbital, as between the atoms. At the conduction-band bottom it is so large that the named shells are a poor description. Most metals' empty p shells aren't projected on, so their neighbours' counts and shares take in part of that weight."]}, "run_times": {"this_property": ["Our DFT code, r²SCAN single point with density of states, 2 runs (9 atoms, 180 k-points, 1,440-point k-mesh for the density of states): 15 to 18 s each on 16 vCPUs (Intel Xeon).", "Of these, the runs added for the analysis of the shells (methods run: r²SCAN) used 4.0 vCPU-minutes.", "Of these, the runs added for the analysis of the band edges (methods run: r²SCAN) used 4.8 vCPU-minutes.", "A calculation may also rest on runs that weren't added for it."]}}